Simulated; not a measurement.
{"formula": "MgHf2ZrN", "space_group": "P4/mmm", "property": "electric field gradients and quadrupole couplings", "method": {"name": "r²SCAN", "program": "dft", "known_error": "In our tests on 74 crystals, 83 quadrupole couplings of various elements lay typically 10% from the measured ones, and within 25% four times in five, though small ones can be far off."}, "notes": ["The gradients are for atoms at rest. Vzz is the tensor's principal value of largest size. A coupling is the size of eQVzz/h, for the isotope's tabulated quadrupole moment Q (Stone, IAEA, INDC(NDS)-0833, 2021).", "Spin–orbit coupling is left out, which can move the gradients at and beside Hf. In our tests it moved some heavy elements' by next to nothing, and Bi's in Bi₂Se₃ by over half."], "caution": "Some of these results are doubtful; see the notes after them.", "structure": {"cell": {"a": 4.426, "c": 4.581}, "sites": [["Mg", "1a", 0, 0, 0], ["Hf", "2e", 0, 0.5, 0.5], ["Zr", "1c", 0.5, 0.5, 0], ["N", "1d", 0.5, 0.5, 0.5]], "relaxed_in": "r²SCAN", "starting_structure": "a calculated one from the Alexandria database"}, "values": {"sites": {"Mg": {"Vzz_1e21_V_per_m2": 0.2, "asymmetry": 0.0, "isotope": "25Mg", "quadrupole_coupling_size_MHz": 0.971, "highest_NQR_line_MHz": 0.291}, "Hf": {"Vzz_1e21_V_per_m2": -38.6, "asymmetry": 0.12, "isotope": "177Hf", "quadrupole_coupling_size_MHz": 3147, "highest_NQR_line_MHz": 673}, "Zr": {"Vzz_1e21_V_per_m2": -11.6, "asymmetry": 0.0, "isotope": "91Zr", "quadrupole_coupling_size_MHz": 49.4, "highest_NQR_line_MHz": 14.8}, "N": {"Vzz_1e21_V_per_m2": 0.87, "asymmetry": 0.0, "Vzz_axis": "along c (towards a neighbouring Zr)", "isotope": "14N", "quadrupole_coupling_size_MHz": 0.432, "highest_NQR_line_MHz": 0.324}}}, "ground_state": {"method": "r²SCAN", "program": "dft", "energy_above_hull_meV_per_atom": 100, "magnetic_order": "none"}, "notes_on_the_results": {"notes": ["By Löwdin's projections, N's p orbital along the axis of Vzz holds 1.38 electrons, and the two across it 1.42 each on average. These counts move charge from anions to cations, so they compare only between sites with like neighbours, and to about 0.03 electron. In our tests an imbalance of under 0.2 electron followed the gradient poorly.", "At Mg, Hf and Zr, a coarser mesh of k-points may change the gradient by up to a quarter, or by 0.04 × 10²¹ V/m² where it is small."]}, "run_times": {"this_property": ["r²SCAN single point with electric field gradients, 2 runs (5 atoms): 20 s (2,016 k-points) and 37 s (4,356 k-points) on 4 vCPUs (AMD EPYC).", "r²SCAN single point (5 atoms, 972 k-points): 15 s on 4 vCPUs (AMD EPYC).", "Together these used 4.8 vCPU-minutes."]}}